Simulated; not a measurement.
{"material": "amorphous SiO₂/largely crystalline HfO₂ with an oxide layer of 50% C and 50% Dy", "family": "dipole layers between amorphous silica and largely crystalline hafnia", "design": {"dopant": "Dy", "codopant": "C", "share": 50}, "added_cations_1e14_per_cm2": {"C": 3.63, "Dy": 3.63}, "method": "Learned potentials made this structure. NEP89 quenched the two films, and PET-MAD relaxed them, and then, with every mass set to 25 u, melted the middle of the stack at 5000 K, held it at 3200 K for 4.5 ps, cooled it to 1400 K in 9 ps and then to 100 K, and relaxed it. r²SCAN in our DFT code at 500 eV (PAW, Γ point, dipole correction) then relaxed it for up to 12 steps, towards 0.12 eV/Å. Atoms tagged 0 stayed where the potentials put them, and those tagged 2 moved as one body. The undoped stacks' and crystalline oxides' values were calculated beforehand in our DFT code, with the same PAW files. A threshold shift is the vacuum step of a blank, which is the same stack with a layer of HfO₂, less this stack's. The learned potential is poor for open 4f shells, so it melted Y in place of Dy, and only the DFT relaxation tells the two apart. There Dy is trivalent, with its 4f electrons held in the core, so their levels are left out of the gap. In trials with C alone, no chain of bonds joined the silica to the hafnia in 12 of 16 cells. The shift of such a cell is that of two separate faces with the oxide between them, and not of a bonded gate stack. About half of the carbon was free CO₂.", "check_against_measurements": "This method missed its check: for six elements, differences between mean shifts were 0.32 V off, where 0.25 was allowed and predicting no change gives 0.44. That supports a large change's direction, and not its size. The other quantities are unchecked. No measured shift was compared for C. Measured with Dy alone, in other stacks: about −0.25 V from a 1 nm cap, of which an unknown share reached the interface (Van Elshocht et al., Journal of Vacuum Science and Technology B 27, 209, 2009).", "limits": "There is no silicon channel, gate metal or fixed charge, and the layer was put at the interface by hand. The potentials have no explicit long-range electrostatics. PET-MAD's energies favour large dipoles more than r²SCAN's do, so it probably exaggerates differences between layers. The slab's free faces can set its gap. The melt's height is fixed by an assumed volume for each oxide, which the added thickness mostly repeats.", "note": "This is one small glass. Its step scatters from glass to glass by 0.6 to 1.2 V, depending on the layer, so only the mean of many is a prediction. A state's shares are as our DFT code divides it among the atoms, and another division would give other shares.", "caution": "Some of these results are doubtful; see the notes after them.", "zero_of_the_shifts": "The blank only adds HfO₂ to HfO₂, which should shift nothing, yet its vacuum step lies 0.26 ± 0.05 V from that of the stack with no layer, for an unknown cause. So the zero of these shifts is unsure by about that much, and those from the blank were mostly more negative than the measured ones.", "threshold_shift_of_all_cells_V": {"mean": -0.302, "standard_error": 0.087, "cells": 124, "mean_from_the_stack_with_no_layer": -0.033}, "r2SCAN": {"vacuum_step_hafnia_less_silica_eV": -0.285, "slab_gap_eV": 4.377, "highest_filled_state_shares": {"O": 0.95, "Si": 0.0, "Hf": 0.04, "Dy": 0.0, "C": 0.0}, "lowest_empty_state_shares": {"O": 0.68, "Si": 0.15, "Hf": 0.05, "Dy": 0.08, "C": 0.04}, "threshold_shift_V": -0.631, "largest_force_left_eV_per_angstrom": 0.062, "dopants": {"C": {"effective_coordination_number": 2.43, "oxygen_bond_angstrom": 1.219, "share_of_its_oxygens_on_Si": 0.1, "share_of_its_oxygens_on_Hf": 0.3}, "Dy": {"effective_coordination_number": 4.6, "oxygen_bond_angstrom": 2.206, "share_of_its_oxygens_on_Si": 0.31, "share_of_its_oxygens_on_Hf": 0.56}}, "Si_O_Si_bridges": 44, "oxygens_on_one_Si": 8, "O_O_bonds": 0}, "structure_from_the_learned_potentials": {"cell_angstrom": [10.5, 10.5, 30.0], "elements": "O O O O O O O O O O Si O O Si O Si O Si Si Si O O Si O Si Si O O O O O O O O O Si Si Si Si O O O O Si Si Si Si O O O O O O Si O Si Si Si O Si Si O O O Si O O O O O O O O O Hf O O Hf O O O O Hf Hf O Hf Hf O O O O O O O Hf Hf Hf O O O Hf O O O O Hf O O O O O Hf Hf O O O O Hf O O O Hf Hf O O Hf Hf O O O Hf O Hf O O Hf Hf O Hf O Hf O O O O O O O O O Dy Dy C O O Dy O O O O O C C O Dy C", "tags": "1111110101100110011011001100011111101000000011001010110101000101010000002122121222221111211211111221122111122212122222112121221122222111112122111111111111111111111111", "positions_angstrom": [[0.28, 3.438, 13.459], [2.577, 6.457, 16.775], [9.769, 10.335, 10.938], [1.597, 0.444, 9.84], [10.026, 4.633, 11.034], [1.222, 1.926, 15.358], [4.453, 9.65, 6.848], [10.126, 0.801, 13.43], [8.537, 1.467, 6.4], [8.867, 6.92, 10.924], [1.085, 2.956, 16.626], [7.376, 3.233, 5.086], [0.946, 4.693, 7.088], [3.557, 4.281, 11.172], [5.761, 0.203, 10.734], [6.876, 3.673, 9.01], [5.668, 2.308, 6.612], [6.08, 0.112, 12.331], [1.913, 2.001, 10.225], [7.638, 4.477, 6.128], [7.586, 4.672, 10.08], [6.974, 2.124, 9.504], [7.037, 1.801, 5.872], [3.736, 7.984, 8.907], [0.875, 1.813, 13.732], [0.069, 10.346, 9.557], [4.227, 7.091, 6.5], [0.634, 2.072, 6.68], [2.06, 8.692, 6.982], [9.236, 8.818, 12.892], [4.829, 4.209, 12.12], [3.724, 5.486, 10.049], [7.688, 0.43, 12.507], [0.779, 2.368, 11.346], [9.744, 6.333, 13.404], [10.15, 5.696, 7.112], [8.823, 7.292, 12.516], [1.544, 3.213, 7.418], [5.978, 0.838, 9.259], [6.539, 0.26, 5.495], [0.088, 8.867, 8.814], [5.784, 6.479, 8.477], [7.687, 3.846, 7.626], [4.573, 2.698, 7.737], [5.696, 7.532, 12.588], [4.632, 6.782, 9.632], [0.469, 8.68, 7.232], [9.09, 5.178, 5.987], [5.338, 7.282, 11.016], [5.279, 3.87, 8.652], [5.646, 9.145, 12.811], [10.352, 9.984, 6.456], [3.309, 2.703, 10.68], [9.215, 10.369, 12.44], [9.738, 0.863, 8.587], [0.666, 3.902, 11.876], [5.798, 6.813, 6.87], [9.001, 5.51, 10.121], [4.536, 1.378, 8.693], [9.944, 0.983, 6.986], [3.575, 8.362, 7.318], [7.262, 7.11, 12.968], [6.461, 5.6, 6.041], [2.306, 1.31, 13.275], [6.073, 9.755, 6.711], [5.321, 1.118, 13.365], [9.519, 5.755, 8.605], [6.605, 8.215, 6.559], [3.15, 3.108, 7.077], [6.627, 10.364, 8.127], [1.504, 2.949, 9.005], [10.481, 7.232, 6.715], [4.573, 1.295, 23.096], [4.815, 0.426, 19.299], [1.071, 8.016, 24.486], [1.068, 9.27, 22.903], [9.811, 10.431, 21.238], [6.32, 5.431, 23.385], [7.836, 5.688, 19.205], [1.073, 6.544, 23.098], [6.319, 4.056, 24.856], [8.067, 9.272, 22.903], [9.82, 5.433, 23.386], [4.572, 2.764, 24.487], [7.147, 8.331, 17.915], [0.88, 6.054, 20.528], [6.56, 1.458, 19.301], [1.872, 7.704, 19.967], [8.07, 6.547, 23.096], [9.961, 7.883, 20.692], [3.671, 2.803, 19.4], [1.074, 4.018, 22.906], [6.169, 5.354, 21.215], [6.533, 8.045, 20.652], [4.747, 3.955, 17.326], [1.056, 9.428, 20.715], [3.007, 1.157, 18.332], [2.822, 1.616, 24.913], [2.82, 4.057, 24.864], [6.466, 0.072, 21.245], [7.869, 4.271, 20.783], [9.816, 1.618, 24.913], [2.822, 6.868, 24.914], [6.276, 2.852, 20.701], [8.586, 3.168, 19.242], [9.529, 4.89, 14.746], [0.33, 5.409, 18.752], [6.32, 9.308, 24.861], [8.071, 1.3, 23.087], [4.571, 6.546, 23.094], [5.29, 4.079, 15.34], [9.818, 0.182, 23.386], [4.404, 4.065, 20.735], [6.319, 6.865, 24.912], [9.82, 6.868, 24.912], [4.577, 9.271, 22.901], [4.568, 4.019, 22.905], [2.82, 0.182, 23.386], [9.695, 5.191, 21.297], [1.693, 10.143, 18.951], [1.07, 1.294, 23.103], [6.015, 6.692, 19.081], [4.572, 8.016, 24.485], [3.737, 2.213, 16.68], [2.821, 9.309, 24.854], [8.07, 2.766, 24.482], [4.836, 9.442, 20.734], [1.294, 2.22, 17.992], [8.071, 4.024, 22.9], [6.325, 1.615, 24.91], [8.07, 8.016, 24.487], [9.819, 4.059, 24.857], [6.323, 0.179, 23.385], [2.697, 5.219, 21.21], [4.496, 8.136, 19.175], [9.16, 4.695, 18.032], [8.309, 9.002, 20.876], [7.771, 4.416, 14.003], [1.07, 2.767, 24.49], [4.634, 5.175, 19.114], [2.821, 5.429, 23.39], [9.816, 9.309, 24.858], [7.89, 10.116, 19.097], [6.184, 2.818, 17.911], [2.087, 4.65, 11.871], [0.908, 5.812, 15.462], [2.607, 9.02, 14.301], [8.535, 5.659, 16.294], [2.178, 4.298, 16.54], [1.885, 7.979, 12.361], [6.034, 3.223, 13.524], [6.427, 5.983, 15.186], [8.532, 1.04, 15.864], [10.104, 3.604, 16.421], [4.924, 6.818, 13.772], [2.739, 8.364, 17.98], [6.667, 10.465, 17.332], [5.715, 5.982, 17.163], [3.257, 10.156, 16.84], [9.32, 0.402, 16.415], [2.918, 10.172, 21.29], [1.851, 5.581, 16.249], [7.201, 9.584, 18.04], [7.778, 1.71, 15.284], [3.564, 0.8, 15.026], [2.25, 8.489, 13.323]]}, "structure_after_r2SCAN": {"cell_angstrom": [10.5, 10.5, 30.0], "elements": "O O O O O O O O O O Si O O Si O Si O Si Si Si O O Si O Si Si O O O O O O O O O Si Si Si Si O O O O Si Si Si Si O O O O O O Si O Si Si Si O Si Si O O O Si O O O O O O O O O Hf O O Hf O O O O Hf Hf O Hf Hf O O O O O O O Hf Hf Hf O O O Hf O O O O Hf O O O O O Hf Hf O O O O Hf O O O Hf Hf O O Hf Hf O O O Hf O Hf O O Hf Hf O Hf O Hf O O O O O O O O O Dy Dy C O O Dy O O O O O C C O Dy C", "tags": "1111110101100110011011001100011111101000000011001010110101000101010000002122121222221111211211111221122111122212122222112121221122222111112122111111111111111111111111", "positions_angstrom": [[0.174, 3.408, 13.394], [2.436, 6.227, 16.61], [9.674, 10.277, 10.9], [1.558, 0.426, 9.861], [10.0, 4.68, 11.014], [0.936, 1.775, 15.262], [4.453, 9.65, 6.848], [9.914, 0.8, 13.338], [8.537, 1.467, 6.4], [8.759, 6.943, 10.881], [0.766, 2.819, 16.495], [7.376, 3.233, 5.086], [0.946, 4.693, 7.088], [3.502, 4.271, 11.13], [5.68, 0.124, 10.667], [6.876, 3.673, 9.01], [5.668, 2.308, 6.612], [5.944, 0.028, 12.267], [1.866, 1.987, 10.233], [7.638, 4.477, 6.128], [7.567, 4.677, 10.068], [6.966, 2.122, 9.522], [7.037, 1.801, 5.872], [3.736, 7.984, 8.907], [0.693, 1.756, 13.643], [0.037, 10.332, 9.563], [4.227, 7.091, 6.5], [0.634, 2.072, 6.68], [2.06, 8.692, 6.982], [9.066, 8.79, 12.864], [4.8, 4.228, 12.03], [3.643, 5.458, 9.973], [7.535, 0.394, 12.431], [0.68, 2.379, 11.28], [9.607, 6.292, 13.335], [10.15, 5.696, 7.112], [8.675, 7.261, 12.485], [1.544, 3.213, 7.418], [5.978, 0.838, 9.259], [6.539, 0.26, 5.495], [0.088, 8.867, 8.814], [5.784, 6.479, 8.477], [7.687, 3.846, 7.626], [4.573, 2.698, 7.737], [5.575, 7.461, 12.546], [4.588, 6.743, 9.598], [0.469, 8.68, 7.232], [9.09, 5.178, 5.987], [5.281, 7.221, 10.972], [5.279, 3.87, 8.652], [5.54, 9.068, 12.758], [10.352, 9.984, 6.456], [3.265, 2.67, 10.695], [9.055, 10.325, 12.376], [9.738, 0.863, 8.587], [0.607, 3.901, 11.846], [5.798, 6.813, 6.87], [8.964, 5.533, 10.109], [4.536, 1.378, 8.693], [9.944, 0.983, 6.986], [3.575, 8.362, 7.318], [7.125, 7.029, 12.935], [6.461, 5.6, 6.041], [2.112, 1.23, 13.173], [6.073, 9.755, 6.711], [5.12, 1.007, 13.252], [9.519, 5.755, 8.605], [6.605, 8.215, 6.559], [3.15, 3.108, 7.077], [6.627, 10.364, 8.127], [1.504, 2.949, 9.005], [10.481, 7.232, 6.715], [4.149, 1.097, 22.835], [4.414, 0.228, 19.034], [0.647, 7.818, 24.225], [0.644, 9.072, 22.641], [9.381, 10.266, 20.966], [5.896, 5.233, 23.124], [7.464, 5.536, 18.997], [0.649, 6.346, 22.837], [5.895, 3.858, 24.594], [7.643, 9.074, 22.642], [9.396, 5.235, 23.124], [4.148, 2.566, 24.226], [6.721, 8.155, 17.649], [0.49, 5.901, 20.323], [6.136, 1.276, 19.072], [1.472, 7.554, 19.751], [7.646, 6.349, 22.834], [9.544, 7.721, 20.424], [3.384, 2.633, 19.096], [0.65, 3.82, 22.645], [5.748, 5.179, 20.947], [6.125, 7.884, 20.42], [4.398, 3.784, 17.138], [0.642, 9.281, 20.453], [2.644, 0.958, 18.084], [2.398, 1.419, 24.652], [2.396, 3.86, 24.603], [6.048, -0.104, 20.98], [7.476, 4.091, 20.537], [9.392, 1.42, 24.652], [2.398, 6.67, 24.652], [5.891, 2.678, 20.454], [8.26, 3.032, 19.021], [9.305, 4.819, 14.629], [0.008, 5.285, 18.519], [5.896, 9.11, 24.6], [7.647, 1.102, 22.826], [4.147, 6.348, 22.833], [5.018, 3.94, 15.15], [9.394, -0.016, 23.125], [4.006, 3.892, 20.487], [5.895, 6.667, 24.651], [9.396, 6.67, 24.65], [4.152, 9.073, 22.64], [4.144, 3.821, 22.643], [2.396, -0.016, 23.124], [9.293, 5.022, 21.038], [1.288, 9.964, 18.684], [0.646, 1.096, 22.841], [5.618, 6.505, 18.9], [4.148, 7.818, 24.224], [3.445, 2.004, 16.462], [2.397, 9.111, 24.593], [7.646, 2.568, 24.221], [4.418, 9.262, 20.484], [0.966, 2.101, 17.866], [7.646, 3.826, 22.639], [5.901, 1.417, 24.649], [7.646, 7.818, 24.226], [9.395, 3.861, 24.596], [5.899, -0.019, 23.124], [2.294, 5.03, 20.956], [4.084, 7.955, 18.94], [8.822, 4.578, 17.856], [7.902, 8.84, 20.614], [7.588, 4.31, 13.854], [0.646, 2.57, 24.229], [4.209, 5.025, 18.886], [2.397, 5.232, 23.129], [9.391, 9.111, 24.597], [7.456, 9.949, 18.816], [5.866, 2.666, 17.683], [2.043, 4.618, 11.851], [0.673, 5.703, 15.377], [2.454, 8.864, 13.969], [8.268, 5.586, 16.125], [1.907, 4.107, 16.377], [1.829, 7.792, 12.007], [5.88, 3.085, 13.433], [6.169, 5.835, 15.069], [8.141, 1.014, 15.692], [9.798, 3.48, 16.256], [4.726, 6.778, 13.683], [2.328, 8.171, 17.756], [6.261, 10.281, 17.019], [5.428, 5.751, 17.005], [2.886, 9.952, 16.615], [8.931, 0.365, 16.229], [2.504, 10.028, 21.022], [1.636, 5.404, 16.111], [6.783, 9.41, 17.755], [7.38, 1.689, 15.124], [3.39, 0.595, 14.852], [2.147, 8.316, 12.984]]}, "notes_on_the_results": {"known_limit": "Where our DFT code holds a lanthanide's 4f shell in the core, it uses pslibrary's PAW files with an added f projector. That projector was set by agreement with VASP, so a repeat in VASP isn't wholly independent. "}, "run_times": ["melt and quench of 2 cells with the learned potential PET-MAD, 64 runs (166 atoms): 3,417 to 6,874 s each on 4 vCPUs (AMD EPYC, Intel Xeon).", "r²SCAN relaxation in our DFT code, 124 runs (166 atoms): 164 to 922 s each on 16 vCPUs (AMD EPYC, Intel Xeon).", "HSE06 single point in our DFT code, 4 runs (166 atoms): 474 to 797 s each on 16 vCPUs (AMD EPYC, Intel Xeon)."]}